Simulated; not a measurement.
{"formula": "Zr12TaIn3", "space_group": "P4/mmm", "property": "optical response and colour of a metal", "method": {"name": "r²SCAN", "program": "dft", "known_error": "In our tests on 21 metals, its reflectance near 633 nm missed the measured one by 4 percentage points in the median, but by 19 to 28 in copper, TiN and AuAl₂, and in an earlier test by 38 in VN."}, "notes": ["The spectrum is that of independent particles, without local fields or spin–orbit coupling. The free electrons' damping isn't calculated, but taken as 0.1 eV. The transitions between bands are smeared by 0.1 eV, and their lifetimes, which would smooth peaks and dips, are left out.", "A reflectance is a flat surface's at normal incidence, and the colour is that of its mirror reflection in daylight. They and ε are means over polarisations. The film is free-standing and has that mean ε, and the sunlight is AM1.5G. The sphere is far smaller than the wavelength, and a value for a range is a mean over photon energy.", "The lowest plasmon is taken as the first energy at which ε₁ rises through zero with an ε₂ under 2, or under 5 if that zero is sharp. The strongest peak of energy loss can lie far higher. Over 8 eV ε₁ often grazes zero, so the plasmon can be many eV wide, and another zero could have counted. Its energy hasn't been tested against measurement."], "values": {"unscreened_plasma_energy_of_free_electrons_eV": 2.56, "least_unscreened_plasma_energy_over_polarisations_eV": 2.35, "polarisation_of_plasmon_and_onset": "across c", "lowest_plasmon_eV": 16.15, "interband_onset_eV": null, "reflectance_percent": {"450 nm": 55, "550 nm": 58, "633 nm": 59, "650 nm": 59}, "permittivity_at_633_nm": {"ε1": -4.2, "ε2": 22}, "interband_ε2": {"0.5 eV": 92, "0.75 eV": 70, "1 eV": 48, "1.25 eV": 42, "1.5 eV": 29, "2 eV": 22, "3 eV": 14, "5 eV": 7.3}, "plasmonic_quality_−ε1/ε2_at_633_nm": 0.19, "colour_CIELAB": {"L*": 80, "a*": 0, "b*": 3, "C*": 3}, "sunlight_absorbed_by_an_opaque_piece_percent": 37, "daylight_through_a_10_nm_film_percent": 22, "width_of_hyperbolic_range_eV": 0.0, "absorption_of_a_small_sphere_in_water_um2_per_um3": {"400 to 700 nm": 15, "700 to 1350 nm": 4.3}, "mean_interband_ε2_from_800_to_2500_nm": 53}, "structure": {"cell": {"a": 4.462, "c": 17.92}, "sites": [["Zr", "1a", 0, 0, 0], ["Zr", "1b", 0, 0, 0.5], ["Zr", "2g", 0, 0, 0.2524], ["Zr", "4i", 0, 0.5, 0.122], ["Zr", "4i", 0, 0.5, 0.3756], ["Ta", "1c", 0.5, 0.5, 0], ["In", "1d", 0.5, 0.5, 0.5], ["In", "2h", 0.5, 0.5, 0.2497]], "relaxed_in": "r²SCAN", "starting_structure": "a calculated one from the Alexandria database"}, "ground_state": {"method": "r²SCAN", "program": "dft", "energy_above_hull_meV_per_atom": 49, "magnetic_order": "none"}, "notes_on_the_results": {"notes": ["The free electrons' plasma energy is 2.56 eV (2.7 across c and 2.4 along c). The plasmon is given for light polarised across c, where the crystal conducts best. With the transitions between bands, the lowest plasmon lies at 16.15 eV, where that polarisation's ε₁ rises through zero and ε₂, with the free electrons' part, is 0.38.", "Up to 8 eV, the mean ε₂ of the transitions between bands has a local peak of 7.1 at 6.9 eV. For light polarised across c, the ε₂ of the transitions between bands is already over 1 at 0.3 eV, the lowest energy that is looked at, so no onset is given. A clear window, in which it stays under 1 just above the plasmon, is looked for only where the plasmon lies under 5 eV.", "At 633 nm, depending on the polarisation, it reflects 61% across c and 55% along c, a contrast of 6 points.", "The absorption of a small sphere of it in water has no strong, clear peak between 0.5 and 5 eV, but rises to 71 μm² per μm³ by 5 eV. The sphere's plasmon needs ε₁ near −3.5 and a small ε₂.", "From 1.04 eV to 1.10 eV, ε₁ is negative for one polarisation and positive for another. But to count as hyperbolic it has to be larger in size than ε₂ in both, and no such range is 0.05 eV wide. Within that stretch it comes nearest at 1.08 eV, where ε is −11 + 46i across c and 0.63 + 46i along c."]}, "run_times": {"this_property": ["r²SCAN single point with independent-particle optics (16 atoms, 196 k-points, 98-point k-mesh for the optics, 266 bands, k·p interpolation between the k-points): 6.0 min on 4 vCPUs (Intel Xeon)."]}}